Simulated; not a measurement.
{"formula": "Nb3Si", "space_group": "I-4", "property": "dilute substitutional solute", "of": {"solute": "Sb"}, "method": {"name": "r²SCAN supercell, relaxed in a fixed cell and corrected for its strain", "program": "dft", "known_error": "In pure non-magnetic metals, plain r²SCAN missed 22 measured heats of solution by 0.13 eV on average and up to 0.5, 32 changes of volume by 0.6 Å³ and up to 3.8, with transition metals' the worst, and 18 bindings with a vacancy by 0.07 eV and up to 0.2, and all three heats at saturation were 0.3 to 0.7 eV too high; no compound was checked."}, "notes": ["One atom of Sb took the place of one of Si or Nb in a supercell of 48 atoms that repeats every 10.3 Å, and the atoms were relaxed in the fixed cell. Each of four unlike sites was calculated.", "An element's sites are numbered in the order in which the structure lists them."], "caution": "The crystal's structure or ground state is in some doubt; see the notes after the results.", "structure": {"cell": {"a": 10.292, "c": 5.147}, "sites": [["Nb", "8g", 0.014, 0.143, 0.2356], ["Nb", "8g", 0.0822, 0.5968, 0.0124], ["Nb", "8g", 0.1926, 0.7165, 0.4961], ["Si", "8g", 0.0263, 0.2086, 0.7323]], "relaxed_in": "r²SCAN", "starting_structure": "a calculated one from the Materials Project"}, "values": {"replaces": "Si", "heat_of_solution_from_its_element_eV": -0.65, "chemical_potential_of_the_replaced_atom_for_that_heat_from_its_element_eV": -1.97, "heat_of_solution_at_saturation_eV": 0.81, "change_of_volume_Å3_per_solute_atom": 9.2}, "ground_state": {"method": "r²SCAN", "program": "dft", "energy_above_hull_meV_per_atom": 47, "magnetic_order": "none"}, "notes_on_the_results": {"notes": ["Its heat of solution on Si is −0.65 eV, counted from rhombohedral Sb (space group R-3m), so dissolving it gives off heat. By these energies the host lies above a mixture of other phases, and so can't grow in equilibrium. The conditions that those would set stand in for its growth, with a chemical potential, counted from the element at 0 K, of −1.97 eV for Si. The heat would be 0.57 eV on Nb3, 0.59 eV on Nb2 and 1.82 eV on Nb1. At saturation the heat on Si is 0.81 eV, with chemical potentials, counted from the elements at 0 K, of −1.46 eV for Sb and −1.97 eV for Si, in equilibrium with elemental Nb, solid Nb₅Si₃ from the Materials Project and solid Nb₃Sb from the Materials Project. The higher the heat at saturation, the less dissolves. The host lies 47 meV per atom above its competing phases of other formulas, and is taken as level with them for the chemical potentials, which is a convention: setting them by the host and some of those phases could move a heat by many times that much.", "With the Sb on Si, relaxing moves the nearest atoms: 9 Nb by 0.04 to 0.16 Å outwards. The Sb ends 0.08 Å off the site, and as nearest neighbours has 9 Nb at 2.74 to 3.02 Å. By the cell's stress and the host's bulk modulus, each atom of Sb would swell the crystal by 9.2 Å³, or 54% of a mean atom's volume. For the fixed cell's strain, 0.04 eV has been taken off its energy there. This state has no moments, and no run started with one on the solute.", "On Nb3 the Sb would change the volume by +1.7 Å³, and has 3 Si at 2.75 to 3.32 Å and 10 Nb at 2.86 to 3.17 Å. On Nb2 it would change the volume by +3.0 Å³, and has 9 Nb at 2.75 to 3.25 Å and 2 Si at 2.77 to 2.97 Å. On Nb1 it would change the volume by +4.0 Å³, and has 4 Si at 2.76 to 2.86 Å and 7 Nb at 2.87 to 3.21 Å.", "No site between the atoms was calculated. Each cell was relaxed again after the Sb had been pushed 0.3 Å off its place, so that no symmetry could hold it. That gained no more than 0.02 eV. A lower form may still have been missed. Zero-point motion and the entropy of vibrations are left out.", "The remaining notes are on the crystal's structure and ground state.", "Another structure of this formula, a measured one (COD 2106741) in space group P4_2/n, lies 36 meV per atom below the crystal."]}, "run_times": {"this_property": ["Choice of a supercell: 2 s on 16 vCPUs (AMD EPYC).", "r²SCAN single point (16 atoms, 600 k-points): 64 s on 16 vCPUs (AMD EPYC).", "r²SCAN single point, 10 runs: from 50 s (16 atoms, 600 k-points) to 3.4 min (48 atoms, 200 k-points) on 16 vCPUs (AMD EPYC), summing to 21 min.", "r²SCAN relaxation in a fixed cell, 12 runs (48 atoms, 3×3×3 k-mesh): from 43 s (5 steps) to 78 s (6 steps) on 16 vCPUs (AMD EPYC), summing to 12 min.", "Together these used 9.0 vCPU-hours.", "Its runs, timed or not, include those on the perfect crystal, but not any shared ones behind its elements' energies and its competing phases."]}}